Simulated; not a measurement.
{"formula": "Cs4Ca3PuCl12", "space_group": "Im-3m", "property": "orbital make-up of the electronic states", "method": {"name": "r²SCAN+U (U = 1 eV on Pu), with Löwdin's projections of the states", "program": "dft", "known_error": "We haven't tested it with a U on an f shell, and without a U another choice of orbitals often changes a share by 10 to 60% of itself, and typically moves a centre by 0.1 eV, or by 0.3 for an early metal's d and 0.7 for a metal's p."}, "notes": ["The DFT code projects the states on free atoms' orbitals, made orthogonal by Löwdin's method, and our own script averages over energy, so counts and shares are approximate.", "A shell's centre is the mean energy of the middle 80% of its filled states, over all its element's atoms, and its marks are the means around their 10% and 90% points. Its count includes its share of the bonds, so a formally empty shell has one too.", "Energies are from the valence-band top, and states are counted down to −12 eV, or −17 for Cs 5p, Pu 6d and Cl 3p. A shell may have gaps between its marks, so its centre is a mean and needn't be a level. Weight in a distant band can pull a mark far out, and the centre too.", "The U lowers the filled states of the shell that it acts on and raises the empty ones, so these figures depend on its size.", "In reality the 5f states of Pu are much changed by spin–orbit coupling and by correlation, which are left out, so their figures are only a rough guide.", "The shares of the highest filled and the lowest empty state are means over any states that are degenerate with them. Those within 0.3 eV can differ, since a flatter band nearby can outweigh that state.", "The rest of the states lies in shells that aren't named, such as most elements' outer s, or in no orbital, as between the atoms. Most metals' empty p shells aren't projected on, so their neighbours' counts and shares take in part of that weight.", "The empty d shell of Ca is projected on for the shares, and not for the counts.", "The empty d shell of Cs isn't projected on, so the other atoms' shares take in part of that weight.", "The d shells of Ca and Pu are wide enough to take in part of the neighbours' states, so their weight in the filled states can be too high.", "These states are calculated without spin–orbit coupling, which would split Cs 5p.", "The remaining notes are on the crystal's structure and ground state.", "In our tests, r²SCAN+U put plutonium's dihalides, Pu₂Cl₅ and Pu₂Br₅ 40 to 110 meV per atom below mixtures of the metal and the trihalide. That is doubtful, since a study of the phase diagram of Pu and PuCl₃ found no lower chloride (Los Alamos report LADC-5728).", "With spin–orbit coupling a gap in r²SCAN+U is usually too narrow, so it needn't be nearer the real one than the gap without.", "r²SCAN+U can choose the wrong magnetic order, or give one to a crystal that really has none."], "caution": "The crystal's structure or ground state is in some doubt; see the notes after the results.", "values": {"filled_shells": {"Cs 5p": {"electrons_per_atom": 6.0, "centre_eV": -10.86, "lower_mark_eV": -10.9, "upper_mark_eV": -10.8}, "Pu 6d": {"electrons_per_atom": 1.0, "centre_eV": -6.29, "lower_mark_eV": -7.6, "upper_mark_eV": -5.6}, "Pu 5f": {"electrons_per_atom": 6.0, "centre_eV": -0.34, "lower_mark_eV": -1.1, "upper_mark_eV": 0.0}, "Cl 3p": {"electrons_per_atom": 5.7, "centre_eV": -5.79, "lower_mark_eV": -6.6, "upper_mark_eV": -5.1}}, "shares_within_0.3_eV_of_the_valence_band_top_percent": {"Pu 5f": 97, "Cl 3p": 1, "Ca 3d": 1, "the rest": 1}, "shares_within_0.3_eV_of_the_conduction_band_bottom_percent": {"Ca 3d": 40, "Pu 6d": 37, "Cl 3p": 2, "Pu 5f": 1, "the rest": 19}, "shares_of_the_highest_filled_state_percent": {"Pu 5f": 96, "Cl 3p": 3, "the rest": 1}, "shares_of_the_lowest_empty_state_percent": {"Ca 3d": 47, "Pu 6d": 40, "Cl 3p": 1, "the rest": 12}, "other_spins_edge_below_the_valence_band_top_eV": 4.88, "other_spins_edge_above_the_conduction_band_bottom_eV": 0.08, "top_and_bottom_have_opposite_spins": false}, "structure": {"cell": {"a": 10.948}, "sites": [["Cs", "8c", 0.25, 0.25, 0.25], ["Ca", "6b", 0, 0.5, 0.5], ["Pu", "2a", 0, 0, 0], ["Cl", "12d", 0.25, 0, 0.5], ["Cl", "12e", 0.2565, 0, 0]], "relaxed_in": "r²SCAN+U (U = 1 eV on Pu)", "starting_structure": "a calculated one from the Alexandria database"}, "ground_state": {"method": "r²SCAN+U", "program": "dft", "energy_above_hull_meV_per_atom": 5, "magnetic_order": "ferromagnetic", "kind_of_order_is_decided_in_this_method": false}, "notes_on_the_results": {"notes": ["The highest energy at which Cs 5p holds most of the states is −10.79 eV, and the next band begins 3.30 eV above that.", "The remaining notes are on the crystal's structure and ground state.", "The lowest calculated mixture of competing phases rests on the fitted energy of Pu, with which that metal's compounds can be off by 1 eV for each of its atoms. Alloys and other metal-rich compounds of Pu are left out in r²SCAN+U, and one of them might lower the mixture.", "The ground state's moments on plutonium are the spins alone, without the orbital moments that spin–orbit coupling brings. The real moments on plutonium, and their order, may be quite different, or they may vanish.", "The magnetic order is undecided, since the lowest states are too close to rank with confidence. The spins lie 9.5 Å or more apart and hardly couple, so they would be paramagnetic at all but the lowest temperatures.", "An order of the f orbitals shifts atoms by up to 0.02 Å, which is averaged out in the structure that is given.", "The electrons with a U may settle in several states, and this is the lowest that a search found in this cell."]}, "run_times": {"this_property": ["r²SCAN+U single point with density of states, 2 runs (20 atoms, 4×4×4 k-mesh, 7×7×7 k-mesh for the density of states, spin-polarised): 2.4 to 2.7 min each on 16 vCPUs (Intel Xeon).", "Of these, the runs added for the analysis of the shells (methods run: r²SCAN+U) used 38 vCPU-minutes.", "Of these, the runs added for the analysis of the band edges (methods run: r²SCAN+U) used 43 vCPU-minutes.", "A calculation may also rest on runs that weren't added for it."]}}